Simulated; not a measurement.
{"title": "Dissociative adsorption, on bare Ta(110): Si₂H₆ dissociates at its bond to SiH₃", "sort": "dissociative adsorption", "process": "Steps of this sort occur in chemical vapour and atomic layer deposition. These molecules and this surface are one of many combinations that were calculated for comparison, and need not be a working process.", "equation": "Si₂H₆ → SiH₃* + SiH₃*", "notation": "A star marks what is bound to the surface. SiH₃ is silyl.", "surface": "bare Ta(110)", "molecules": ["Si₂H₆, disilane"], "series": [{"series": "on several surfaces: Si₂H₆ dissociates at its bond to SiH₃", "what_changes": "the surface", "here": "bare Ta(110)"}, {"series": "on bare Ta(110): SiH₃L dissociates at its bond to L", "what_changes": "the ligand L", "here": "SiH₃"}], "method": {"slab": "The slab was cut from the bulk crystal, with 4 atomic layers. The lowest 2 are held at the bulk's places. The cell has r²SCAN+rVV10's own lattice constants. For this record DFT relaxed all but the 32 held atoms of the slab's 64 (Ta₆₄), in a periodic cell of 11.41 by 11.41 Å at 109° (1.23 nm²) that is 25 Å high.", "dft": "Plane-wave PAW DFT in our DFT code, with a cutoff of 510 eV (around which the plane waves fade out), a 3×3 mesh of k-points shifted from Γ by 0.5 and 0.5 of a step, Gaussian smearing of 0.2 eV and a dipole correction. Each gas is one molecule in a box, at the same cutoff. Structures were converged on r²SCAN+rVV10's own forces, to 0.03 eV/Å unless a doubt says otherwise, by our optimiser, in which a learned potential only chooses the next point. Each energy is then a single point with a search for lower electronic states, magnetic ones included. The values in rev-vdW-DF2 and RPBE are such single points on r²SCAN+rVV10's structures, and not those methods' own minima or saddles. RPBE has no dispersion term, so can put a state that dispersion binds, as it does a large adsorbed molecule, far too high.", "search": "Paths were searched with the potential PET-MAD (PET-MAD-S 1.6, learned from r²SCAN without spin), with D3(BJ) added. From 4 choices of reacting atoms it relaxed 160 poses with the bonds half made, tried to climb from 4 of them to saddles, and drove the bonds from 20 other starts, and found 5 paths, repeats included. The choices were of these sorts: over one Ta atom; with the molecule's Si brought to a Ta atom bonded to ten Ta, and its Si to a Ta atom bonded to ten Ta; with only the ligand brought to a Ta atom bonded to ten Ta. A second learned potential made 67 further searches for saddles and relaxed 200 poses of the adsorbed gas. One of the lowest paths was then tried in DFT. A lower path, or another reaction altogether, may exist. Any barrier between the gas and the path's start wasn't searched for in DFT.", "zero_point_terms": "They are harmonic, from the vibrations of 9 atoms at and around the reacting bonds, with all the others held. Each is for r²SCAN+rVV10's own states, and needn't suit a method whose value is between others."}, "known_errors": ["This sort of step missed our check against measurements. Against 10 barriers from the gas to the dissociation of H₂, CH₄ and NH₃ on elemental metals, derived from experiments, r²SCAN+rVV10 was off by 0.34 eV on average (55% of their mean size), and too low in 9. Of 24 differences over 0.3 eV between those cases, r²SCAN+rVV10 had the right sign in 24, and was off by 0.26 eV (35%) on average. Most of the references are for a rigid face, where ours relaxes. That of H₂ on Ru is on the way in from the gas, where ours is a later saddle. No precursor was checked.", "In 97 random steps of this kind, searched with one potential, a second search with twice the tries found a path more than 0.1 eV lower, or one with no barrier, in 16, where barriers averaged 0.9 eV. Three slower ones hadn't ended, and neither search can find a mechanism that wasn't among its routes.", "On our structures, mostly of non-metals, VASP's single points repeated 133 of r²SCAN+rVV10's barriers to 0.008 eV on average (1% of their mean size), and 159 reaction energies to 0.012 eV (1%). A finer k-mesh moved such values by under 0.01 eV on average (under 1%), and by 0.17 eV at most.", "Energies are electronic ones, extrapolated to no smearing, with no zero-point, thermal or entropy terms and no spin–orbit coupling. They hold for this slab and coverage, and the slab's size wasn't varied for this case."], "doubts": ["Some of these results are doubtful; see the notes after them."], "reacting_bonds": {"site_and_mechanism": "over one Ta atom (as the search began, since a pair that it drew together doesn't meet on the path)", "bonds_to_break": ["Si65–Si69"], "pairs_that_the_search_drew_together": ["Si65–Ta50", "Si69–Ta50"]}, "outcome": "No barrier was found along this path. DFT followed it downhill to the reacted state. It starts 0.28 eV below the reactants apart, with the gas's nearest atom 3.6 Å from one of the surface's.", "values": [{"quantity": "barrier from the path's start to its end", "definition": "No saddle was found, in r²SCAN+rVV10. The other methods didn't test that.", "eV": {"r²SCAN+rVV10": 0.0}}, {"quantity": "reaction energy, with further reactions", "definition": "The energy of the path's end less that of the reactants apart. It's negative where the step releases energy. The product is the minimum in which this path ends, and may not be the lowest. It isn't that of the equation as written, since other bonds have changed too (in the path's end, Ta51–Si65, Ta51–Si69, Ta51–H72, Ta52–H72, Ta55–Si69, Ta56–Si69, Ta58–H66, Ta62–Si65 and 3 more formed, and Si65–H66 and Si69–H72 parted).", "eV": {"r²SCAN+rVV10": -5.77, "rev-vdW-DF2": -4.91, "RPBE": -3.96}, "agreement": "The slab's 2 methods with dispersion agree on the sign, and span 0.86 eV, or 15% of r²SCAN+rVV10's value. RPBE, without dispersion, has the same sign as r²SCAN+rVV10.", "zero_point_term_to_add_eV": {"r²SCAN+rVV10": -0.05}}, {"quantity": "reaction energy to the lowest product found", "definition": "The same equation's energy, to the lowest product of a separate search over sites and conformers, which a learned potential proposed and DFT relaxed. No path to that product was calculated. This case's series take this value. Its route or site, before it relaxed: over one Ta atom. In it Si65 is bonded to H66, H68, H67, Ta50, Ta62 and Ta61; Si69 is bonded to H71, H72, H70, Ta50, Ta54 and Ta55.", "eV": {"r²SCAN+rVV10": -4.49, "rev-vdW-DF2": -3.82, "RPBE": -2.95}, "agreement": "The slab's 2 methods with dispersion agree on the sign, and span 0.67 eV, or 15% of r²SCAN+rVV10's value. RPBE, without dispersion, has the same sign as r²SCAN+rVV10."}], "states": {"about": "All of these are r²SCAN+rVV10's, unless a key names another method. An atom's number is its place in the cell, and a bonded neighbour is any atom within about 1.3 times the sum of the covalent radii, which at a saddle can be a mere contact. Energies count from the surface before the step, with any arriving gas far away. Stiff vibrations are the harmonic ones above 1300 cm⁻¹, of the atoms around the reacting bonds alone. Bader's charges are left out where their basins were doubtful, and on a slab with covalent bonds between like atoms, where their signs can mislead. Löwdin's are on another scale, and are too positive by the electrons that their orbitals miss, as their mean shows. Where a molecule has no bound empty level, its LUMO is a state of its box. A d band's centre is taken from 10 eV below the Fermi level to 5 eV above. The dipole is the whole cell's, and is positive where its positive end is on top.", "in_order": [{"state": "the surface before the step", "is": "a minimum", "bonded_neighbours_Å": {"Ta50": "10 Ta at 2.78 to 3.30"}, "bader_charges_e": {"Ta50": -0.13}, "loewdin_charges_e": {"Ta50": 0.04, "mean of all atoms": 0.09}, "work_function_eV": 4.98, "d_band_centres_from_the_fermi_level_eV": {"Ta50": 0.65}, "dipole_e_Å": 0.04}, {"state": "the arriving gas", "is": "a molecule of Si₂H₆", "lengths_Å": {"Si65–Si69": 2.33}, "stiff_vibrations_per_cm": [2207, 2215, 2216, 2216, 2226, 2226], "bonded_neighbours_Å": {"Si65": "H66 1.48, H67 1.48, H68 1.48, Si69 2.33", "Si69": "H72 1.48, H70 1.48, H71 1.48, Si65 2.33"}, "loewdin_charges_e": {"Si65": 0.4, "Si69": 0.4, "mean of all atoms": 0.05}, "homo_lumo_gap_eV": {"r²SCAN+rVV10": 7.19}}, {"state": "the path's start", "is": "no minimum, but the point from which DFT's free relaxation began, as the potential's search placed it", "energy_eV": -0.28, "lengths_Å": {"Si65–Si69": 2.35, "Si65–Ta50": 4.41, "Si69–Ta50": 4.4}}, {"state": "the path's end", "is": "a minimum", "energy_eV": -5.77, "lengths_Å": {"Si65–Si69": 2.94, "Si65–Ta50": 2.56, "Si69–Ta50": 4.14}, "stiff_vibrations_per_cm": [1306, 1408, 1420, 2184, 2189], "bonded_neighbours_Å": {"Ta50": "H67 1.93, Si65 2.56, 10 Ta at 2.74 to 3.42", "Si65": "H68 1.49, H67 1.65, Ta51 2.55, Ta50 2.56, Ta62 2.76", "Si69": "H71 1.49, H70 1.65, Ta51 2.55, Ta55 2.57, Ta56 2.74"}, "bader_charges_e": {"Ta50": 0.26, "Si65": 0.69, "Si69": 0.66, "sum over the atoms from the gas": -2.48}, "loewdin_charges_e": {"Ta50": 0.12, "Si65": 0.07, "Si69": 0.06, "mean of all atoms": 0.09}, "work_function_eV": 4.75, "dipole_e_Å": 0.19, "other_bonds_since_the_reactants": "Ta50–H67, Ta51–Si65, Ta51–Si69, Ta51–H72, Ta52–H72, Ta55–Si69, Ta55–H70, Ta56–Si69 and 5 more formed, and Si65–H66 and Si69–H72 parted"}]}, "structures": {"about": "Positions in Å of the reacting groups and the atoms that hold them, with the vacuum along +z. The slab is periodic in its plane, so two bonded atoms may be printed a cell apart. The minima and saddles are r²SCAN+rVV10's.", "the path's start": "Ta50 2.85 8.07 12.86; Ta51 1.90 10.76 12.88; Ta52 0.95 13.45 12.87; Ta55 4.76 10.76 12.87; Ta56 3.81 13.45 12.87; Ta58 -2.85 8.07 12.87; Ta62 0.00 8.07 12.88; Ta63 -0.95 10.76 12.87; Si65 1.91 7.31 17.09; H66 0.57 7.59 16.51; H67 2.53 6.20 16.32; H68 1.73 6.86 18.50; Si69 3.26 9.24 17.07; H70 4.55 8.99 16.38; H71 3.55 9.65 18.48; H72 2.58 10.37 16.39", "the path's end": "Ta50 2.96 7.91 12.95; Ta51 1.81 10.82 12.95; Ta52 0.91 13.45 12.92; Ta55 4.89 10.73 12.97; Ta56 3.79 13.47 12.92; Ta58 -2.82 8.06 12.91; Ta62 0.02 8.08 12.95; Ta63 -1.00 10.76 12.95; Si65 1.74 9.11 14.84; H66 -1.41 9.03 13.98; H67 3.14 8.25 14.84; H68 1.50 9.08 16.31; Si69 3.35 11.57 14.84; H70 4.66 10.56 14.87; H71 3.30 11.82 16.30; H72 0.43 11.78 13.96"}, "notes_on_the_results": {"doubts": ["By the path's end, Ta51–Si65, Ta51–Si69, Ta51–H72, Ta52–H72, Ta55–Si69, Ta56–Si69, Ta58–H66, Ta62–Si65 and 3 more formed, and Si65–H66 and Si69–H72 parted too. The equation doesn't show that, and the energies include it."]}, "run_times": ["search for the step's paths with the learned potential PET-MAD and D3(BJ) (72 atoms): 606 s on 16 vCPUs (Intel Xeon).", "first guesses at the step's saddles with the learned potential PET-MAD and D3(BJ) (72 atoms): 335 s on 16 vCPUs (AMD EPYC).", "searches for saddles and their ends with a learned potential, and not DFT, 2 runs (72 atoms): 2 to 110 s each on one shared H100.", "relaxations with a learned potential, and not DFT, 2 runs (72 atoms): 29 to 74 s each on one shared H100.", "checks of the proposed structures with the learned potential PET-MAD and D3(BJ) (72 atoms): 50 s on 8 vCPUs (Intel Xeon).", "r²SCAN+rVV10 relaxation in our DFT code, with the learned potential PET-MAD choosing the steps, 2 runs (64 to 72 atoms): 187 to 385 s each on 16 vCPUs (AMD EPYC, Intel Xeon).", "r²SCAN+rVV10 single point in our DFT code, with a search for lower electronic states, 4 runs (64 to 72 atoms): 1,110 to 2,501 s each on 16 vCPUs (AMD EPYC, Intel Xeon 6975P-C).", "r²SCAN+rVV10 relaxation of a molecule in our DFT code, with the learned potential PET-MAD choosing the steps (8 atoms): 28 s on 8 vCPUs (AMD EPYC).", "r²SCAN+rVV10 single point of a molecule in our DFT code, with a search for lower electronic states (8 atoms): 34 s on 8 vCPUs (AMD EPYC).", "r²SCAN+rVV10 search for saddles and their ends in our DFT code, with the learned potential PET-MAD choosing the steps (72 atoms): 2,659 s on 16 vCPUs (AMD EPYC).", "search for the lowest product with the learned potential PET-MAD and D3(BJ) (72 atoms): 248 s on 16 vCPUs (AMD EPYC).", "rev-vdW-DF2 single point in our DFT code, with a search for lower electronic states, 3 runs (64 to 72 atoms): 635 to 1,394 s each on 16 vCPUs (AMD EPYC, Intel Xeon).", "RPBE single point in our DFT code, with a search for lower electronic states, 3 runs (64 to 72 atoms): 546 to 2,077 s each on 16 vCPUs (AMD EPYC, Intel Xeon).", "rev-vdW-DF2 single point of a molecule in our DFT code, with a search for lower electronic states (8 atoms): 33 s on 8 vCPUs (Intel Xeon).", "RPBE single point of a molecule in our DFT code, with a search for lower electronic states (8 atoms): 13 s on 8 vCPUs (AMD EPYC).", "r²SCAN+rVV10 force constants by finite differences in our DFT code, 2 runs (64 to 72 atoms): 456 to 6,257 s each on 16 vCPUs (AMD EPYC, Intel Xeon).", "r²SCAN+rVV10 force constants by finite differences in our DFT code (8 atoms): 283 s on 8 vCPUs (Intel Xeon)."]}